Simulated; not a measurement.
{"formula": "HfAgB", "space_group": "P-3m1", "property": "plasma frequency and Fermi velocity", "method": {"name": "r²SCAN", "program": "The DFT code and BoltzTraP2 26.3.1", "known_error": "In our tests on 28 metals, its plasma frequencies missed the measured ones by 13% in the median and were mostly too high, most of all in the magnets Fe and FeSn, at 1.7 and 2.6 times the measured."}, "notes": ["BoltzTraP2 interpolated the bands from 5520 irreducible k-points. The sums over the Fermi surface are at 300 K, without spin–orbit coupling. The plasma frequency is Drude's, unscreened. All electrons are taken to have one mean free path λ, which isn't calculated. Correlations that make electrons heavier are left out."], "values": {"plasma_frequency_eV": 2.7, "rms_fermi_velocity_1e5_m_per_s": 3.33, "resistivity_times_mean_free_path_1e-16_ohm_m2": 24.8, "lowest_plasma_frequency_eV": 2.59, "highest_plasma_frequency_eV": 2.76, "resistivity_times_mean_free_path_along_best_axis_1e-16_ohm_m2": 24.0, "resistivity_times_mean_free_path_along_worst_axis_1e-16_ohm_m2": 26.6}, "structure": {"cell": {"a": 3.134, "c": 10.378}, "sites": [["Hf", "2c", 0, 0, 0.1634], ["Ag", "2d", "1/3", "2/3", 0.3907], ["B", "2d", "1/3", "2/3", 0.9989]], "relaxed_in": "r²SCAN", "starting_structure": "a calculated one from the Alexandria database"}, "ground_state": {"method": "r²SCAN", "program": "dft", "energy_above_hull_meV_per_atom": 85, "magnetic_order": "none"}, "notes_on_the_results": {"notes": ["The plasma frequency is 2.76 eV in the ab plane and 2.59 along c, with a root mean square of 2.70. On their own k-mesh, these sums have 0.37 states per eV and atom at the Fermi level.", "The resistivity times λ is 24.0 × 10⁻¹⁶ Ω m² in the ab plane and 26.6 along c, with a harmonic mean of 24.8."]}, "run_times": {"this_property": ["r²SCAN single point with band energies, 6 runs (6 atoms, 676 k-points): from 18 s (bands at 101 k-points) to 32 s (bands at 320 k-points) on 4 vCPUs (Intel Xeon), summing to 2.3 min.", "r²SCAN single point with band energies, 5 runs (6 atoms, 676 k-points): from 4 s (bands at 705 k-points) to 26 s (bands at 1,967 k-points) on 16 vCPUs, summing to 77 s.", "BoltzTraP2, band interpolation and Boltzmann transport, 4 runs (6 atoms, 4 bands): from 3 s (101 irreducible k-points) to 22 s (1,967 irreducible k-points) on 4 vCPUs (AMD EPYC), summing to 35 s.", "BoltzTraP2, band interpolation and Boltzmann transport (6 atoms, 4 bands, 5,520 irreducible k-points): 2.0 min on 32 vCPUs (AMD EPYC).", "Together these used 96 vCPU-minutes."]}}